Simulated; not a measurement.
{"formula": "Na2Mn(SO4)2", "space_group": "C2/c", "property": "infrared spectrum", "method": {"name": "r²SCAN+U (U = 1.7 eV on Mn), from the harmonic vibrations at Γ and the Born charges, with those charges from Berry phases, and with the electronic permittivity in HSE06", "program": "dft", "known_error": "In our tests of r²SCAN on 200 measured infrared and Raman lines of 41 crystals, half of the frequencies were within 1.6% and nine in ten within 7%, soft ones worst, but no intensity was compared with a measurement; none of those tests was on a magnet."}, "notes": ["In our tests HSE06's electronic permittivity was 5% below the measured one in MnO, and 7 to 25% below PBEsol+U's in four oxides.", "By symmetry, the optical modes are 19Ag + 20Bg, seen in Raman spectra alone; and 18Au + 18Bu, seen in infrared spectra alone.", "Only a few kinds of bond are examined in naming a mode's motion, so it may also stretch others.", "The lines are at their harmonic, transverse frequencies. Stability away from Γ wasn't calculated. Intensities are areas, averaged over directions and for a mole of the formula as it's written. A relative one has the largest as 100, and is null where symmetry forbids the line. Brackets give the direction of the field that is absorbed. Only the main shares of the kinetic energy are given.", "The remaining notes are on the crystal's structure and ground state.", "In our tests on oxides of divalent Mn or Ni, the gap in r²SCAN with a U was mostly too narrow, by up to 1.8 eV.", "r²SCAN+U can choose the wrong magnetic order, or give one to a crystal that really has none."], "caution": "Some of these results are doubtful; see the notes after them.", "structure": {"cell": {"a": 10.067, "b": 8.132, "c": 8.676, "beta": 116.68}, "sites": [["Na", "8f", 0.137, 0.0532, 0.4404], ["Mn", "4e", 0, 0.5789, 0.25], ["S", "8f", 0.1901, 0.2865, 0.1872], ["O", "8f", 0.1111, 0.1277, 0.141], ["O", "8f", 0.1464, 0.3949, 0.0357], ["O", "8f", 0.1464, 0.2389, 0.7308], ["O", "8f", 0.1543, 0.369, 0.3173]], "relaxed_in": "r²SCAN+U (U = 1.7 eV on Mn)", "starting_structure": "a measured one from the Crystallography Open Database"}, "values": {"infrared_active_lines": 36, "strongest_line_cm-1": 1066, "its_intensity_km_per_mol": 1757, "total_intensity_km_per_mol": 6863, "highest_polar_longitudinal_frequency_cm-1": 1221, "lines": [{"frequency_cm-1": 56, "symmetry": "Bu (⊥ b)", "relative_intensity": 1, "raman_active": false, "kinetic_energy": "Na 49%, O 47%"}, {"frequency_cm-1": 59, "symmetry": "Bg", "relative_intensity": null, "raman_active": true, "kinetic_energy": "O 34%, Na 32%, Mn 22%"}, {"frequency_cm-1": 68, "symmetry": "Ag", "relative_intensity": null, "raman_active": true, "kinetic_energy": "O 82%", "motion": "turns SO₄ groups"}, {"frequency_cm-1": 75, "symmetry": "Ag", "relative_intensity": null, "raman_active": true, "kinetic_energy": "Na 48%, O 38%"}, {"frequency_cm-1": 93, "symmetry": "Bg", "relative_intensity": null, "raman_active": true, "kinetic_energy": "O 47%, Na 25%, Mn 23%"}, {"frequency_cm-1": 98, "symmetry": "Ag", "relative_intensity": null, "raman_active": true, "kinetic_energy": "O 44%, Mn 27%, S 18%", "motion": "shifts SO₄ groups"}, {"frequency_cm-1": 105, "symmetry": "Au (∥ b)", "relative_intensity": 3, "raman_active": false, "kinetic_energy": "Na 53%, O 27%"}, {"frequency_cm-1": 112, "symmetry": "Bu (⊥ b)", "relative_intensity": 0, "raman_active": false, "kinetic_energy": "O 39%, Na 31%, Mn 28%"}, {"frequency_cm-1": 114, "symmetry": "Au (∥ b)", "relative_intensity": 0, "raman_active": false, "kinetic_energy": "O 48%, Na 31%, S 19%", "motion": "shifts SO₄ groups"}, {"frequency_cm-1": 116, "symmetry": "Bu (⊥ b)", "relative_intensity": 0, "raman_active": false, "kinetic_energy": "O 53%, Na 20%, Mn 17%"}, {"frequency_cm-1": 123, "symmetry": "Bg", "relative_intensity": null, "raman_active": true, "kinetic_energy": "O 60%, S 20%, Mn 16%"}, {"frequency_cm-1": 124, "symmetry": "Au (∥ b)", "relative_intensity": 2, "raman_active": false, "kinetic_energy": "O 83%", "motion": "turns SO₄ groups"}, {"frequency_cm-1": 129, "symmetry": "Ag", "relative_intensity": null, "raman_active": true, "kinetic_energy": "O 44%, S 23%, Na 20%", "motion": "shifts SO₄ groups"}, {"frequency_cm-1": 130, "symmetry": "Bg", "relative_intensity": null, "raman_active": true, "kinetic_energy": "Mn 48%, O 36%"}, {"frequency_cm-1": 139, "symmetry": "Bg", "relative_intensity": null, "raman_active": true, "kinetic_energy": "O 49%, Na 37%"}, {"frequency_cm-1": 145, "symmetry": "Au (∥ b)", "relative_intensity": 0, "raman_active": false, "kinetic_energy": "O 66%"}, {"frequency_cm-1": 147, "symmetry": "Bu (⊥ b)", "relative_intensity": 3, "raman_active": false, "kinetic_energy": "O 53%, Na 27%, Mn 19%"}, {"frequency_cm-1": 157, "symmetry": "Ag", "relative_intensity": null, "raman_active": true, "kinetic_energy": "O 66%, Na 25%"}, {"frequency_cm-1": 161, "symmetry": "Bu (⊥ b)", "relative_intensity": 16, "raman_active": false, "kinetic_energy": "O 36%, Mn 36%, Na 21%"}, {"frequency_cm-1": 163, "symmetry": "Bg", "relative_intensity": null, "raman_active": true, "kinetic_energy": "O 53%, Na 33%"}, {"frequency_cm-1": 165, "symmetry": "Au (∥ b)", "relative_intensity": 1, "raman_active": false, "kinetic_energy": "O 86%", "motion": "turns SO₄ groups"}, {"frequency_cm-1": 173, "symmetry": "Bg", "relative_intensity": null, "raman_active": true, "kinetic_energy": "O 35%, Mn 31%, Na 25%"}, {"frequency_cm-1": 174, "symmetry": "Ag", "relative_intensity": null, "raman_active": true, "kinetic_energy": "Na 69%, O 22%"}, {"frequency_cm-1": 175, "symmetry": "Bu (⊥ b)", "relative_intensity": 0, "raman_active": false, "kinetic_energy": "O 55%, Mn 17%"}, {"frequency_cm-1": 180, "symmetry": "Au (∥ b)", "relative_intensity": 5, "raman_active": false, "kinetic_energy": "Na 43%, O 28%"}, {"frequency_cm-1": 183, "symmetry": "Ag", "relative_intensity": null, "raman_active": true, "kinetic_energy": "O 71%, S 17%"}, {"frequency_cm-1": 185, "symmetry": "Bg", "relative_intensity": null, "raman_active": true, "kinetic_energy": "O 64%, Na 17%"}, {"frequency_cm-1": 200, "symmetry": "Bg", "relative_intensity": null, "raman_active": true, "kinetic_energy": "Na 60%, O 29%"}, {"frequency_cm-1": 203, "symmetry": "Au (∥ b)", "relative_intensity": 8, "raman_active": false, "kinetic_energy": "Na 44%, O 42%"}, {"frequency_cm-1": 204, "symmetry": "Bu (⊥ b)", "relative_intensity": 7, "raman_active": false, "kinetic_energy": "O 47%, Na 46%"}, {"frequency_cm-1": 210, "symmetry": "Ag", "relative_intensity": null, "raman_active": true, "kinetic_energy": "O 59%, Na 32%", "motion": "turns SO₄ groups"}, {"frequency_cm-1": 236, "symmetry": "Bu (⊥ b)", "relative_intensity": 3, "raman_active": false, "kinetic_energy": "Na 54%, O 29%"}, {"frequency_cm-1": 238, "symmetry": "Bg", "relative_intensity": null, "raman_active": true, "kinetic_energy": "Na 45%, O 32%"}, {"frequency_cm-1": 246, "symmetry": "Au (∥ b)", "relative_intensity": 0, "raman_active": false, "kinetic_energy": "Na 66%, Mn 17%"}, {"frequency_cm-1": 248, "symmetry": "Ag", "relative_intensity": null, "raman_active": true, "kinetic_energy": "Na 69%, O 15%"}, {"frequency_cm-1": 271, "symmetry": "Bg", "relative_intensity": null, "raman_active": true, "kinetic_energy": "O 62%, Mn 24%", "motion": "stretches Mn–O"}, {"frequency_cm-1": 277, "symmetry": "Bu (⊥ b)", "relative_intensity": 14, "raman_active": false, "kinetic_energy": "O 60%, Mn 28%", "motion": "stretches Mn–O"}, {"frequency_cm-1": 296, "symmetry": "Ag", "relative_intensity": null, "raman_active": true, "kinetic_energy": "O 61%, Mn 21%", "motion": "stretches Mn–O"}, {"frequency_cm-1": 307, "symmetry": "Au (∥ b)", "relative_intensity": 4, "raman_active": false, "kinetic_energy": "O 65%, Mn 16%", "motion": "stretches Mn–O"}, {"frequency_cm-1": 433, "symmetry": "Bu (⊥ b)", "relative_intensity": 0, "raman_active": false, "kinetic_energy": "O 98%", "motion": "bends SO₄ groups"}, {"frequency_cm-1": 437, "symmetry": "Bg", "relative_intensity": null, "raman_active": true, "kinetic_energy": "O 100%", "motion": "bends SO₄ groups"}, {"frequency_cm-1": 454, "symmetry": "Au (∥ b)", "relative_intensity": 0, "raman_active": false, "kinetic_energy": "O 98%", "motion": "bends SO₄ groups"}, {"frequency_cm-1": 456, "symmetry": "Bg", "relative_intensity": null, "raman_active": true, "kinetic_energy": "O 98%", "motion": "bends SO₄ groups"}, {"frequency_cm-1": 457, "symmetry": "Ag", "relative_intensity": null, "raman_active": true, "kinetic_energy": "O 99%", "motion": "bends SO₄ groups"}, {"frequency_cm-1": 467, "symmetry": "Bu (⊥ b)", "relative_intensity": 0, "raman_active": false, "kinetic_energy": "O 99%", "motion": "bends SO₄ groups"}, {"frequency_cm-1": 469, "symmetry": "Ag", "relative_intensity": null, "raman_active": true, "kinetic_energy": "O 98%", "motion": "bends SO₄ groups"}, {"frequency_cm-1": 479, "symmetry": "Au (∥ b)", "relative_intensity": 0, "raman_active": false, "kinetic_energy": "O 98%", "motion": "bends SO₄ groups"}, {"frequency_cm-1": 596, "symmetry": "Au (∥ b)", "relative_intensity": 7, "raman_active": false, "kinetic_energy": "O 76%, S 24%", "motion": "bends SO₄ groups"}, {"frequency_cm-1": 599, "symmetry": "Bu (⊥ b)", "relative_intensity": 8, "raman_active": false, "kinetic_energy": "O 75%, S 24%", "motion": "bends SO₄ groups"}, {"frequency_cm-1": 601, "symmetry": "Ag", "relative_intensity": null, "raman_active": true, "kinetic_energy": "O 76%, S 24%", "motion": "bends SO₄ groups"}, {"frequency_cm-1": 610, "symmetry": "Bg", "relative_intensity": null, "raman_active": true, "kinetic_energy": "O 78%, S 21%", "motion": "bends SO₄ groups"}, {"frequency_cm-1": 619, "symmetry": "Au (∥ b)", "relative_intensity": 3, "raman_active": false, "kinetic_energy": "O 75%, S 25%", "motion": "bends SO₄ groups"}, {"frequency_cm-1": 623, "symmetry": "Bu (⊥ b)", "relative_intensity": 7, "raman_active": false, "kinetic_energy": "O 77%, S 22%", "motion": "bends SO₄ groups"}, {"frequency_cm-1": 623, "symmetry": "Bg", "relative_intensity": null, "raman_active": true, "kinetic_energy": "O 79%, S 20%", "motion": "bends SO₄ groups"}, {"frequency_cm-1": 624, "symmetry": "Ag", "relative_intensity": null, "raman_active": true, "kinetic_energy": "O 78%, S 21%", "motion": "bends SO₄ groups"}, {"frequency_cm-1": 625, "symmetry": "Bu (⊥ b)", "relative_intensity": 0, "raman_active": false, "kinetic_energy": "O 79%, S 21%", "motion": "bends SO₄ groups"}, {"frequency_cm-1": 630, "symmetry": "Ag", "relative_intensity": null, "raman_active": true, "kinetic_energy": "O 79%, S 21%", "motion": "bends SO₄ groups"}, {"frequency_cm-1": 634, "symmetry": "Au (∥ b)", "relative_intensity": 0, "raman_active": false, "kinetic_energy": "O 79%, S 20%", "motion": "bends SO₄ groups"}, {"frequency_cm-1": 637, "symmetry": "Bg", "relative_intensity": null, "raman_active": true, "kinetic_energy": "O 80%, S 19%", "motion": "bends SO₄ groups"}, {"frequency_cm-1": 990, "symmetry": "Bg", "relative_intensity": null, "raman_active": true, "kinetic_energy": "O 100%", "motion": "stretches S–O symmetrically"}, {"frequency_cm-1": 991, "symmetry": "Au (∥ b)", "relative_intensity": 0, "raman_active": false, "kinetic_energy": "O 100%", "motion": "stretches S–O symmetrically"}, {"frequency_cm-1": 994, "symmetry": "Bu (⊥ b)", "relative_intensity": 1, "raman_active": false, "kinetic_energy": "O 99%", "motion": "stretches S–O symmetrically"}, {"frequency_cm-1": 999, "symmetry": "Ag", "relative_intensity": null, "raman_active": true, "kinetic_energy": "O 100%", "motion": "stretches S–O symmetrically"}, {"frequency_cm-1": 1066, "symmetry": "Bu (⊥ b)", "relative_intensity": 100, "raman_active": false, "kinetic_energy": "O 56%, S 44%", "motion": "stretches S–O antisymmetrically"}, {"frequency_cm-1": 1080, "symmetry": "Bg", "relative_intensity": null, "raman_active": true, "kinetic_energy": "O 55%, S 45%", "motion": "stretches S–O antisymmetrically"}, {"frequency_cm-1": 1089, "symmetry": "Ag", "relative_intensity": null, "raman_active": true, "kinetic_energy": "O 56%, S 44%", "motion": "stretches S–O antisymmetrically"}, {"frequency_cm-1": 1092, "symmetry": "Au (∥ b)", "relative_intensity": 47, "raman_active": false, "kinetic_energy": "O 56%, S 44%", "motion": "stretches S–O antisymmetrically"}, {"frequency_cm-1": 1102, "symmetry": "Ag", "relative_intensity": null, "raman_active": true, "kinetic_energy": "O 54%, S 46%", "motion": "stretches S–O antisymmetrically"}, {"frequency_cm-1": 1102, "symmetry": "Bu (⊥ b)", "relative_intensity": 98, "raman_active": false, "kinetic_energy": "O 56%, S 44%", "motion": "stretches S–O antisymmetrically"}, {"frequency_cm-1": 1138, "symmetry": "Au (∥ b)", "relative_intensity": 36, "raman_active": false, "kinetic_energy": "O 56%, S 44%", "motion": "stretches S–O antisymmetrically"}, {"frequency_cm-1": 1153, "symmetry": "Bg", "relative_intensity": null, "raman_active": true, "kinetic_energy": "O 55%, S 45%", "motion": "stretches S–O antisymmetrically"}, {"frequency_cm-1": 1157, "symmetry": "Bu (⊥ b)", "relative_intensity": 4, "raman_active": false, "kinetic_energy": "O 54%, S 46%", "motion": "stretches S–O antisymmetrically"}, {"frequency_cm-1": 1159, "symmetry": "Ag", "relative_intensity": null, "raman_active": true, "kinetic_energy": "O 57%, S 43%", "motion": "stretches S–O antisymmetrically"}, {"frequency_cm-1": 1165, "symmetry": "Bg", "relative_intensity": null, "raman_active": true, "kinetic_energy": "O 55%, S 45%", "motion": "stretches S–O antisymmetrically"}, {"frequency_cm-1": 1167, "symmetry": "Au (∥ b)", "relative_intensity": 9, "raman_active": false, "kinetic_energy": "O 58%, S 42%", "motion": "stretches S–O antisymmetrically"}]}, "ground_state": {"method": "r²SCAN+U", "program": "dft", "energy_above_hull_meV_per_atom": 1, "magnetic_order": "antiferromagnetic"}, "notes_on_the_results": {"notes": ["The second strongest line, at 1102 cm⁻¹, is 98% as strong as the strongest, so a small error could make them change places.", "The Born charges, as means over directions and each element's atoms, are 1.12 for Na, 2.57 for Mn, 3.53 for S and −1.48 for O. A line's dipole needn't follow from the mean Born charges, since their principal values run from −2.62 to −0.95 for O."]}, "run_times": {"this_property": ["r²SCAN+U finite-difference Γ-point phonons with their ground state (52 atoms, 16 k-points, spin-polarised): 13 min on 16 vCPUs (AMD EPYC).", "r²SCAN+U single point with Berry-phase polarisation, 40 runs (52 atoms, 3×3×3 k-mesh, spin-polarised): 14 to 54 s each on 16 vCPUs, summing to 29 min.", "HSE06 single point (52 atoms, 6 k-points, spin-polarised): 50 s on 16 vCPUs (AMD EPYC).", "HSE06 DFPT permittivity and Born charges with their ground state (52 atoms, 6 k-points, further k-points of its own for the field's response, spin-polarised): 10 min on 32 vCPUs (Intel Xeon).", "Together these used 17 vCPU-hours."]}}